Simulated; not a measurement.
{"formula": "Hf3Al", "space_group": "Pm-3m", "property": "relaxed structure and formation energy", "method": {"name": "r²SCAN", "program": "dft", "known_error": "On alloys and other crystals with few anions or none in our tests, it missed measured formation enthalpies by 0.05 eV per atom and volumes by 1.5% on average. Its competing phases and elements may have used any of our builds. Put on one zero, their energies agreed within 0.13 meV per atom in nine of ten, but about one magnetic run in fifty ended in another state."}, "notes": ["A learned potential took the relaxation's first steps, and DFT finished it. No distortion of lower symmetry was looked for, except any that an order of spins or orbitals brings, so the crystal may be unstable against one.", "The values with spin–orbit coupling rest on a further run, with no atom moved. All the others leave it out.", "The hull is built from a list of measured and predicted phases of these elements, in the same method. Most of those were relaxed by a learned potential and then loosely by DFT, which in a few left the potential's cell as it was.", "In our tests the cohesive energies of 22 transition metals missed by 0.4 eV per atom on average, and a compound carries its elements' errors in proportion.", "The states at the Fermi level are averaged over about 0.1 eV.", "The formation energy is relative to hcp Hf and fcc Al."], "structure": {"cell": {"a": 4.32}, "sites": [["Hf", "3c", 0, 0.5, 0.5], ["Al", "1a", 0, 0, 0]], "relaxed_in": "r²SCAN", "before_relaxation": {"source": "a calculated one from the Open Quantum Materials Database", "space_group": "Pm-3m", "cell": {"a": 4.33}, "sites": [["Hf", "3c", 0, 0.5, 0.5], ["Al", "1a", 0, 0, 0]]}}, "values": {"formation_energy_eV_per_atom": -0.245, "energy_above_hull_meV_per_atom": 16, "cohesive_energy_eV_per_atom": 5.91, "band_gap_eV": 0.0, "states_at_fermi_level_per_eV_per_atom": 0.8, "unenhanced_sommerfeld_coefficient_mJ_per_K2_per_mol_of_atoms": 1.89, "density_g_per_cm3": 11.58, "volume_Å3_per_atom": 20.15, "magnetic_order": "none", "formation_energy_with_spin_orbit_eV_per_atom": -0.241, "band_gap_with_spin_orbit_eV": 0.0, "states_at_fermi_level_with_spin_orbit_per_eV_per_atom": 0.86, "dimensions_of_bonding": 3, "is_polar": false, "nearest_neighbours_Å": {"Hf–Al": 3.05, "Hf–Hf": 3.05}, "neighbours": {"Hf": "8 Hf at 3.05 Å and 4 Al at 3.05 Å [cuboctahedron]", "Al": "12 Hf at 3.05 Å [cuboctahedron]"}, "lowest_mixture_of_other_formulas": [{"formula": "Hf4Al3", "space_group": "P6/mmm", "share_of_atoms": 0.583, "formation_energy_eV_per_atom": -0.446, "structure_is_from": "the Materials Project"}, {"formula": "Hf", "share_of_atoms": 0.417}], "energy_above_that_mixture_meV_per_atom": 16}, "notes_on_the_results": {"notes": ["Learned potentials relaxed some other structures of this formula and put them higher, and DFT didn't calculate them, so one may still be lower. The nearest are in space groups P6_3/mmc and I4/mmm, and are estimated to lie about 25 and 25 meV per atom higher.", "The relaxed crystal is itself among the listed phases, one built by analogy with a form of Zr₃Al.", "No lower state came from starting with parallel or opposed spins. The first, coarse run had moments, which died in the relaxation."]}, "run_times": {"relaxation_and_ground_state": ["The learned potential PET-MAD, first guess at the structure, which DFT may not use (4 atoms): 16 s on 4 vCPUs (Intel Xeon).", "r²SCAN single point (4 atoms, 108 k-points, spin-polarised): 7 s on 4 vCPUs (AMD EPYC).", "r²SCAN relaxation, 3 runs (4 atoms, 4 steps): from 10 s (500 k-points, spin-polarised) to 17 s (2,916 k-points) on 4 vCPUs, summing to 38 s.", "r²SCAN single point, 13 runs (light settings): from 5 s (4 atoms, 500 k-points) to 20 s (8 atoms, 216 k-points, spin-polarised) on 4 vCPUs (AMD EPYC), summing to 2.4 min.", "r²SCAN single point with band energies (4 atoms, 9×9×9 k-mesh, bands at 118 k-points): 5 s on 4 vCPUs (AMD EPYC 9R45).", "r²SCAN single point with density of states (4 atoms, 13×13×13 k-mesh): 16 s on 4 vCPUs (Intel Xeon Platinum 8259CL).", "r²SCAN+SOC single point with density of states (4 atoms, 13×13×13 k-mesh): 37 s on 4 vCPUs (Intel Xeon Platinum 8375C).", "Together these used 18 vCPU-minutes."]}}